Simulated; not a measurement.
{"material": "amorphous Si₄₇Te₅₃", "nominal_atomic_percent": {"Si": 47.0, "Te": 53.0}, "how_its_cells_were_made": "A learned potential (a NEP) cooled 6 melts of about 100 atoms (starting temperature 1200 K) at 0.7 K/ps, under 0.3 GPa, and another, PET-MAD, annealed them. VASP, in r²SCAN+rVV10 without spin, then relaxed each glass's atoms and volume at 0 K. The melts were cooled under a load, which was chosen to bring six trial glasses near their measured densities. So fast a quench leaves more disorder than a real glass has, and the composition may really crystallise or unmix.", "cell": "Number 3 of 6. One cell's values scatter about the glass's.", "atoms_in_the_cell": {"Si": 47, "Te": 53}, "structure": {"method": "A learned potential's quench, last relaxed in r²SCAN+rVV10 by our DFT code.", "cubic_cell_side_angstrom": 14.739, "positions_angstrom": {"Si": [[7.14, 5.35, 8.93], [7.69, 11.01, 1.66], [10.77, 5.09, 8.03], [14.5, 3.73, 2.39], [8.19, 13.29, 1.77], [10.04, 3.85, 9.82], [6.36, 5.57, 2.28], [1.91, 0.79, 9.57], [9.37, 10.27, 0.19], [3.5, 2.62, 1.72], [3.12, 8.48, 11.07], [12.82, 10.78, 3.37], [5.34, 6.87, 8.83], [2.79, 11.55, 8.99], [8.55, 9.92, 8.14], [11.68, 9.62, 5.13], [2.97, 13.79, 8.38], [9.81, 11.34, 10.92], [2.3, 0.14, 13.68], [2.03, 8.13, 7.31], [11.29, 3.9, 14.31], [14.63, 12.26, 14.06], [2.83, 10.33, 6.97], [12.52, 11.52, 13.3], [11.77, 12.68, 2.47], [9.81, 13.52, 3.49], [11.07, 11.88, 0.36], [4.48, 12.85, 1.83], [0.33, 8.26, 5.66], [2.52, 1.59, 11.71], [0.42, 11.25, 3.53], [1.98, 11.81, 5.25], [6.17, 14.49, 1.97], [13.66, 4.42, 5.83], [6.85, 3.3, 7.87], [13.75, 6.52, 4.73], [5.0, 2.02, 8.65], [9.46, 10.37, 5.8], [2.53, 14.02, 1.23], [0.59, 12.67, 1.58], [11.97, 3.54, 11.14], [6.19, 9.1, 8.53], [1.54, 11.45, 12.6], [8.35, 5.02, 10.92], [14.02, 3.09, 10.05], [8.4, 6.77, 14.17], [9.01, 4.53, 14.45]], "Te": [[2.67, 2.63, 7.94], [0.59, 11.7, 10.26], [7.63, 3.39, 12.69], [8.84, 6.61, 7.49], [14.73, 4.85, 8.17], [8.16, 3.84, 1.95], [12.69, 9.31, 12.25], [5.34, 10.67, 0.8], [2.83, 0.79, 3.3], [10.18, 7.95, 0.73], [1.03, 3.69, 11.75], [6.41, 3.76, 5.43], [8.14, 12.23, 9.22], [6.67, 0.45, 4.35], [2.14, 9.05, 13.29], [14.6, 14.62, 13.15], [11.49, 1.81, 12.91], [8.83, 1.88, 8.75], [1.31, 3.06, 0.45], [1.08, 8.04, 9.67], [4.03, 4.77, 2.9], [4.29, 12.37, 4.31], [9.57, 13.99, 14.54], [3.77, 6.34, 6.88], [4.98, 2.0, 11.18], [11.62, 13.02, 11.35], [8.14, 10.73, 12.73], [5.33, 1.55, 0.27], [3.62, 12.91, 12.69], [13.61, 14.41, 2.31], [12.58, 6.66, 8.8], [7.03, 6.51, 4.54], [5.3, 10.13, 6.42], [7.76, 9.77, 3.91], [12.02, 3.39, 1.97], [13.59, 9.94, 6.83], [0.25, 2.63, 4.65], [1.7, 9.03, 3.59], [5.34, 14.39, 7.79], [11.32, 7.18, 4.58], [1.2, 13.82, 6.54], [6.0, 6.99, 0.24], [4.75, 10.43, 10.37], [14.14, 0.77, 9.18], [9.67, 12.87, 5.93], [4.52, 6.43, 11.18], [13.1, 9.59, 1.19], [0.22, 6.18, 2.54], [8.6, 7.39, 11.74], [9.33, 1.21, 3.95], [12.27, 5.56, 12.65], [11.4, 3.44, 6.24], [10.7, 9.41, 9.52]]}}, "density": {"method": "The volume that VASP's r²SCAN+rVV10 gave after the learned potential's quench.", "known_error": "It was about 4% under the measured density in 32 chalcogenide glasses and films.", "g_per_cm3": 4.19}, "thermal_conductivity": {"method": "Calculated by the harmonic theory of Allen and Feldman, in r²SCAN+rVV10 without spin, by our plane-wave PAW DFT code. That relaxed the cell's atoms again at its volume, to 0.003 eV/Å, and found its force constants by perturbation theory, at 300 eV and Γ. They were interpolated to 4×4×4 wavevectors, with the long-ranged forces of the Born charges. A mode's diffusivity sums its couplings to the others by the heat flux, and we gave that sum's delta function a Gaussian's standard deviation of 0.43 meV, which is four spacings of the lower half of the modes. The modes have Bose–Einstein statistics, and the structure is frozen at every temperature. Anharmonicity, the long free paths of sound waves, any electrons' heat and a film's interfaces are left out.", "known_error": "It usually reads low, and it failed its check on changes. For about 35 chalcogenide glasses and films at room temperature, it gave a median of about 0.75 of the measured value, and 0.6 to 1.15 for eight in ten. Most bulk selenides read about 0.7, as did Ge₂Sb₂Te₅, the best-measured film, while one laboratory's films and two Te-rich glasses mostly read high. It followed the changes among bulk Ge–Ga–Se glasses, but among like tellurides it did worse than assuming none. Other temperatures are unchecked, and many such glasses soften or crystallise below 600 K.", "at_300_k_w_per_m_k": 0.161, "along_x_y_and_z_at_300_k_w_per_m_k": [0.17, 0.14, 0.174], "by_temperature_w_per_m_k": {"100 K": 0.136, "150 K": 0.148, "200 K": 0.155, "250 K": 0.159, "300 K": 0.161, "400 K": 0.164, "500 K": 0.165, "600 K": 0.166}}, "dielectric_response": {"method": "Perturbation theory in r²SCAN+rVV10 by our DFT code, on one shifted k-point, with the ions' part from the harmonic modes at Γ. One soft mode can dominate that part in a cell.", "known_error": "These weren't checked against measurements, and defect levels in a quenched cell's gap can inflate them. In 99 chalcogenide cells the electronic constant was a median 6% above that of a method in VASP, and the static one 9%. In this cell, the program warned that the k-points may be too few for this response.", "electronic_dielectric_constant": 10.4, "static_dielectric_constant": 13.5, "mean_born_charges_e": {"Si": 1.2, "Te": -1.07}}, "run_times": ["r²SCAN+rVV10 relaxation, perturbation theory with a field and Allen–Feldman sums in our DFT code (100 atoms): 810 s on 16 vCPUs (AMD EPYC)."]}